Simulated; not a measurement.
{"formula": "CaMoON2", "space_group": "P1", "property": "band gap under pressure", "method": {"name": "r²SCAN, from cells of slightly less and more volume with the shape and atoms relaxed, at 0 K", "program": "dft", "known_error": "In our tests of r²SCAN on nine mostly stiff crystals without moments, the gap's dE/d ln V was on average 1.0 eV from the measured one and its dE/dP 7 meV per GPa, though a soft crystal's error per GPa can be many times that."}, "notes": ["The remaining notes are on the crystal's structure and ground state.", "The gap in r²SCAN is typically 20 to 30% too narrow, by our tests."], "caution": "Some of these results are doubtful; see the notes after them.", "values": {"gap_slope_with_pressure_meV_per_GPa": null, "gap_slope_with_log_volume_eV": null, "least_direct_gap_slope_with_log_volume_eV": null, "hydrostatic_bulk_modulus_GPa": 125}, "structure": {"cell": {"a": 5.52, "b": 5.571, "c": 9.635, "alpha": 75.06, "beta": 73.56, "gamma": 60.94}, "sites": [["Ca", "1a", 0, 0, 0], ["Ca", "1a", 0.2271, 0.3067, 0.2477], ["Ca", "1a", 0.4859, 0.5404, 0.4799], ["Ca", "1a", 0.7353, 0.7788, 0.7497], ["Mo", "1a", 0.1126, 0.1623, 0.6151], ["Mo", "1a", 0.4022, 0.3818, 0.857], ["Mo", "1a", 0.6352, 0.6327, 0.1074], ["Mo", "1a", 0.8485, 0.9261, 0.3713], ["O", "1a", 0.2643, 0.6912, 0.2834], ["O", "1a", 0.2798, 0.1451, 0.8042], ["O", "1a", 0.483, 0.0238, 0.0675], ["O", "1a", 0.7793, 0.6773, 0.2918], ["N", "1a", 0.0041, 0.5163, 0.5531], ["N", "1a", 0.0167, 0.0548, 0.4848], ["N", "1a", 0.2991, 0.6751, 0.7273], ["N", "1a", 0.4754, 0.5593, 0.9933], ["N", "1a", 0.5246, 0.0331, 0.5101], ["N", "1a", 0.7684, 0.2188, 0.2304], ["N", "1a", 0.7817, 0.1756, 0.7825], ["N", "1a", 0.9821, 0.5384, 1.0008]], "relaxed_in": "r²SCAN", "starting_structure": "a calculated one from the Open Quantum Materials Database"}, "ground_state": {"method": "r²SCAN", "program": "dft", "energy_above_hull_meV_per_atom": 88, "band_gap_eV": 1.14, "magnetic_order": "none"}, "notes_on_the_results": {"notes": ["With 2% less and more volume (steps of 0.02 in ln V), and the shape and atoms relaxed, the pressure changes by +2.71 and −2.28 GPa, which is a bulk modulus of 125 GPa. Each 1% of volume changes a by 0.22%, b by 0.38% and c by 0.35%, and the angles too.", "The r²SCAN gap changes by −35 meV when squeezed and by +47 meV when stretched. Those make no single slope. The squeezed side alone gives a dE/d ln V of 1.77 eV and the stretched side 2.35, and neither counts as a result.", "The least direct gap changes by −35 meV when squeezed and by +47 meV when stretched. Those make no single slope. The squeezed side alone gives a dE/d ln V of 1.77 eV and the stretched side 2.35, and neither counts as a result.", "Its elastic constants didn't settle whether the structure is mechanically stable, and these results are for it with its symmetry kept."]}, "run_times": {"this_property": ["r²SCAN relaxation in a fixed cell, 11 runs (20 atoms, 168 k-points): from 31 s (7 steps) to 2.2 min (6 steps) on 16 vCPUs, summing to 16 min.", "r²SCAN single point with band energies, 3 runs (20 atoms): from 9 s to 23 s (both of those: 32 k-points, bands at 94 k-points) on 16 vCPUs, summing to 47 s.", "Together these used 4.6 vCPU-hours."]}}